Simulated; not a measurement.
{"stack_from_the_bottom_up": "Mo(110) | Al4Ca(100)", "subject": "The electrical resistance and the adhesion of a clean, sharp join of two conductors, as at the floor of a via in a chip's wiring.", "series": ["Sharp joins with Mo(110) (what changes is the other conductor, and with it the match of the lattices)", "Sharp joins with Al4Ca(100) (what changes is the other conductor, and with it the match of the lattices)"], "method": {"structure": "Plane-wave PAW r²SCAN in our DFT code, at 0 K, with a smooth cutoff centred on 450 eV and no spin–orbit coupling. The slab has 185 atoms and 146 Å², with vacuum beyond it and a dipole correction. Its crystals share one plane lattice, at which each bulk was relaxed along the normal. Each lead's outer planes keep that bulk's spacing, and the upper ones move as one block. The rest was relaxed with 6 k-points in the plane and 0.2 eV of Gaussian smearing, without spin.", "search": "The learned potentials PET-MAD-XS and PET-MAD proposed forms, in 540 relaxations and short anneals. Those varied each crystal's translation and twin, and the number of each lead's atoms at its face (by whole formula units), which come from or go to its bulk. 2 of 2 independent searches ended within 0.01 J/m² of PET-MAD's lowest. r²SCAN relaxed 6 forms, and the lowest that kept both leads' crystals whole is given. The faces, their terminations and orientation, and the repeat were chosen, and not searched. The interfaces were kept sharp, so mixing and reaction weren't tried.", "resistance": "Landauer transmission at zero bias between two semi-infinite perfect crystals, from plane-wave PAW DFT in our DFT code, in r²SCAN, PBEsol and LAK (the meta-GGA of Lebeda, Aschebrock and Kümmel), all on one structure. The junction's potential comes from a slab of 365 atoms, with about 15 Å or more of each crystal, k-points that span 38 Å or more, a Gaussian smearing of 0.1 eV and no search for lower electronic states. Each crystal's potential comes from a bulk run of its own. The plane waves fade out smoothly around 450 eV in r²SCAN, 300 eV in PBEsol and 570 eV in LAK. The conductance per area, G, is averaged over the electrons' energies at 300 K, with the atoms at rest, and is summed over 34 inequivalent k-points in r²SCAN, on a fixed mesh of 8×8. With G₁ and G₂ the perfect crystals' ballistic conductances, the specific resistance is 1/G − (1/G₁ + 1/G₂)/2, a formula that takes the arriving electrons' directions to be randomised. 1 fΩ m² is 10⁻¹⁵ Ω m².", "adhesion": "The work of adhesion parts two materials. A bare lead is left with a perfect, pure face, for which any atoms come from or go to its bulk. Each half keeps the stack's plane lattice, and was shaken and relaxed by r²SCAN, with no search for reconstructions. The energies are single points with 12 k-points and 0.15 eV of smearing, extrapolated to none, each with a search for lower electronic states, which tries other magnetic orders in r²SCAN only. PBEsol and RPBE use r²SCAN's structures, scaled evenly to their own mean volume of the two leads."}, "checks_and_errors": {"resistance": "This method missed its lab check. On sharp joins of 27 pairs of elemental metals, the main method differed from the resistances measured in cold, mostly sputtered multilayers by a factor of 1.8 on average, with 16 too high, and several off by over threefold. A magnet counted by a quarter of the sum of its two spins' resistances. Without the 4 pairs that mix most in those samples the mean factor was 1.6. Where two pairs' measurements differ by over 75%, it ordered them rightly 83% of the time. Through a layer of h-BN it was many orders of magnitude under the one measurement, whose transferred sheet may not have been in clean contact. We found no usable measurement for a conducting liner, a residue or a compound's join. As a second code, SIESTA with TBtrans repeated 88 of our smaller junctions in PBEsol, on the same structures and by the same formula. Of those, 53 had a liner or residue, and 81 were drawn at random. It gave no result on 2 more. It hadn't finished 2 more. Our DFT code's whole resistance differed from SIESTA's by a median 1.9%, and by at most 17%.", "adhesion": "Works of adhesion missed our lab check, on 12 similar pairs, nearly all with Cu. Clean cells at 0 K differed from the measurements, most of which were made hot, by 99% of their size on average (10 too high).", "our_tests_of_these_stacks": "In 12 stacks, longer leads with refined k-points moved the resistance by under 4%, but by 9% through graphene. In eight, denser k-points moved the work by under 1%. Relaxing 4 Å more of each lead moved the work by up to 3%, and the resistance by up to 4% in six joins and by 5, 9 and 21% through three crystalline films. In 12 joins drawn at random, a search of twice the effort from another seed found a form over 0.01 J/m² lower once, by 0.02 J/m². Another orientation can change both values far more. ", "limits": "A real join is often rough, mixed or contaminated. A small repeat has no widely spaced misfit dislocations, and fixes the crystals' orientation and strain."}, "layers_in_r²SCAN": {"lower Mo": {"crystal": "bcc", "surface_cells": 21, "principal_strains_in_the_plane_percent": [0.1, -0.8], "strain_along_the_normal_percent": 0.3}, "upper Al4Ca": {"crystal": "space group I4/mmm", "surface_cells": 3, "principal_strains_in_the_plane_percent": [0.8, -0.1], "strain_along_the_normal_percent": -0.3, "least_angle_between_its_closest_rows_and_those_of_the_crystal_below_deg": 9}, "atoms_added_to_the_lower_and_the_upper_lead's_perfect_face": [0, 5]}, "resistance": {"by_method": {"r²SCAN": {"specific_resistance_fOhm_m2": 2.76, "conductance_per_fOhm_m2": 0.2318, "perfect_crystal's_ballistic_conductance_per_fOhm_m2": {"lower Mo": 1.17, "upper Al4Ca": 0.443}, "percent_of_channels_reflected": {"lower Mo": 80.2, "upper Al4Ca": 47.7}, "percent_that_must_reflect_for_want_of_a_channel_at_the_same_wavevector_of_this_cell": {"lower Mo": 62.0, "upper Al4Ca": 0.0}, "change_in_the_resistance_on_every_other_k_point_percent": -2.9}, "PBEsol": {"specific_resistance_fOhm_m2": 2.52, "conductance_per_fOhm_m2": 0.2515, "perfect_crystal's_ballistic_conductance_per_fOhm_m2": {"lower Mo": 1.2, "upper Al4Ca": 0.482}, "percent_of_channels_reflected": {"lower Mo": 79.1, "upper Al4Ca": 47.8}, "percent_that_must_reflect_for_want_of_a_channel_at_the_same_wavevector_of_this_cell": {"lower Mo": 60.0, "upper Al4Ca": 0.0}, "change_in_the_resistance_on_every_other_k_point_percent": -4.2}, "LAK": {"specific_resistance_fOhm_m2": 2.97, "conductance_per_fOhm_m2": 0.2185, "perfect_crystal's_ballistic_conductance_per_fOhm_m2": {"lower Mo": 1.12, "upper Al4Ca": 0.431}, "percent_of_channels_reflected": {"lower Mo": 80.5, "upper Al4Ca": 49.3}, "percent_that_must_reflect_for_want_of_a_channel_at_the_same_wavevector_of_this_cell": {"lower Mo": 61.0, "upper Al4Ca": 0.0}, "change_in_the_resistance_on_every_other_k_point_percent": -0.8}}, "range_across_methods_as_percent_of_their_mean": 16.3, "what_it_adds_to_a_via_of_10_by_10_nm_in_r²SCAN_ohm": 27.6, "specific_resistance_if_the_join_scattered_every_electron_at_random_from_r²SCAN's_leads_fOhm_m2": 1.56}, "adhesion": {"lower Mo | upper Al4Ca": {"work_of_adhesion_J_m2": {"r²SCAN": 3.06, "PBEsol": 3.29, "RPBE": 2.6}, "work_functions_of_the_parted_faces_in_r²SCAN_eV": {"lower half": 4.53, "upper half": 3.9}}}, "other_low_forms": [{"r²SCAN_energy_over_the_given_form_J_m2": 0.021, "r²SCAN_specific_resistance_fOhm_m2": 2.84}], "with_copper_for_comparison": {"Cu(111) | Mo(110)": {"specific_resistance_fOhm_m2": {"r²SCAN": 1.46, "PBEsol": 1.39, "LAK": 1.53}, "work_of_adhesion_J_m2": {"r²SCAN": 3.58, "PBEsol": 3.82, "RPBE": 2.85}}, "Cu(111) | Al4Ca(100)": {"specific_resistance_fOhm_m2": {"r²SCAN": 2.42, "PBEsol": 2.18, "LAK": 2.58}, "work_of_adhesion_J_m2": {"r²SCAN": 2.21, "PBEsol": 2.37, "RPBE": 1.7}}}, "bonds_and_charges_in_r²SCAN": {"lower Mo | upper Al4Ca": {"spacing_of_the_two_first_layers_A": 2.28, "their_ranges_of_heights_A": [0.14, 1.0], "pairs_of_the_two_materials": {"Mo-Al": {"shortest_A": 2.53, "within_3.19_A": {"per_nm2": 40.3, "mean_A": 2.84}}, "Mo-Ca": {"shortest_A": 3.14, "within_3.48_A": {"per_nm2": 6.1, "mean_A": 3.24}}}, "atoms_at_the_interface": {"lower Mo": {"Mo": {"atoms": 21}}, "upper Al4Ca": {"Ca": {"atoms": 4}, "Al": {"atoms": 16}}}}, "the leads' deeper relaxed planes": {"lower Mo": {"Mo": {"atoms": 42}}, "upper Al4Ca": {"Ca": {"atoms": 6}, "Al": {"atoms": 24}}}}, "structure": {"about": "The relaxed slab. Its first 42 atoms and its next 30 are perfect crystal, which the lower and the upper lead continue.", "cell_A": [[12.051, 0.0, 0.0], [4.6028, 12.1523, 0.0], [0.0, 0.0, 34.0]], "atoms_A": [["Mo", 7.002, 6.366, 8.734], ["Mo", 9.652, 5.787, 8.734], ["Mo", 12.302, 5.208, 8.734], ["Mo", 2.901, 4.629, 8.734], ["Mo", 5.551, 4.051, 8.734], ["Mo", 8.201, 3.472, 8.734], ["Mo", 10.852, 2.893, 8.734], ["Mo", 1.451, 2.315, 8.734], ["Mo", 4.101, 1.736, 8.734], ["Mo", 6.751, 1.157, 8.734], ["Mo", 9.401, 0.579, 8.734], ["Mo", 0.0, 0.0, 8.734], ["Mo", 7.253, 11.574, 8.734], ["Mo", 9.903, 10.995, 8.734], ["Mo", 12.553, 10.416, 8.734], ["Mo", 15.203, 9.838, 8.734], ["Mo", 5.802, 9.259, 8.734], ["Mo", 8.452, 8.68, 8.734], ["Mo", 11.103, 8.102, 8.734], ["Mo", 13.753, 7.523, 8.734], ["Mo", 4.352, 6.944, 8.734], ["Mo", 7.602, 4.919, 6.5], ["Mo", 10.252, 4.34, 6.5], ["Mo", 12.902, 3.761, 6.5], ["Mo", 3.501, 3.183, 6.5], ["Mo", 6.151, 2.604, 6.5], ["Mo", 8.801, 2.025, 6.5], ["Mo", 11.451, 1.447, 6.5], ["Mo", 2.05, 0.868, 6.5], ["Mo", 4.7, 0.289, 6.5], ["Mo", 11.953, 11.863, 6.5], ["Mo", 14.604, 11.284, 6.5], ["Mo", 5.203, 10.706, 6.5], ["Mo", 7.853, 10.127, 6.5], ["Mo", 10.503, 9.548, 6.5], ["Mo", 13.153, 8.97, 6.5], ["Mo", 3.752, 8.391, 6.5], ["Mo", 6.402, 7.812, 6.5], ["Mo", 9.052, 7.234, 6.5], ["Mo", 11.702, 6.655, 6.5], ["Mo", 2.301, 6.076, 6.5], ["Mo", 4.952, 5.497, 6.5], ["Ca", 14.235, 11.12, 24.53], ["Ca", 11.166, 3.018, 24.53], ["Ca", 12.701, 7.069, 24.53], ["Al", 7.773, 2.022, 24.53], ["Al", 9.307, 6.073, 24.53], ["Al", 10.842, 10.124, 24.53], ["Al", 5.572, 0.546, 24.53], ["Al", 7.107, 4.597, 24.53], ["Al", 8.641, 8.647, 24.53], ["Al", 3.175, 1.44, 24.53], ["Al", 4.709, 5.491, 24.53], ["Al", 6.243, 9.542, 24.53], ["Al", 2.508, 4.015, 24.53], ["Al", 4.043, 8.065, 24.53], ["Al", 5.577, 12.116, 24.53], ["Ca", 6.675, 7.069, 26.69], ["Ca", 8.209, 11.12, 26.69], ["Ca", 5.141, 3.018, 26.69], ["Al", 4.816, 10.124, 26.69], ["Al", 1.748, 2.022, 26.69], ["Al", 3.282, 6.073, 26.69], ["Al", 14.667, 8.647, 26.69], ["Al", 11.598, 0.546, 26.69], ["Al", 13.132, 4.597, 26.69], ["Al", 12.269, 9.542, 26.69], ["Al", 9.2, 1.44, 26.69], ["Al", 10.735, 5.491, 26.69], ["Al", 11.602, 12.116, 26.69], ["Al", 8.534, 4.015, 26.69], ["Al", 10.068, 8.065, 26.69], ["Mo", 5.189, 10.75, 15.426], ["Mo", 7.839, 10.209, 15.384], ["Mo", 10.518, 9.507, 15.404], ["Mo", 13.15, 8.962, 15.406], ["Mo", 3.748, 8.425, 15.378], ["Mo", 6.4, 7.799, 15.46], ["Mo", 9.055, 7.214, 15.419], ["Mo", 11.704, 6.64, 15.436], ["Mo", 2.303, 6.089, 15.359], ["Mo", 4.963, 5.446, 15.442], ["Mo", 7.603, 4.919, 15.444], ["Mo", 10.261, 4.326, 15.321], ["Mo", 12.907, 3.77, 15.422], ["Mo", 3.488, 3.161, 15.464], ["Mo", 6.175, 2.619, 15.439], ["Mo", 8.807, 2.021, 15.393], ["Mo", 11.444, 1.448, 15.366], ["Mo", 2.028, 0.901, 15.451], ["Mo", 4.701, 0.345, 15.445], ["Mo", 11.958, 11.842, 15.394], ["Mo", 14.592, 11.309, 15.417], ["Mo", 5.809, 9.257, 13.207], ["Mo", 8.442, 8.688, 13.207], ["Mo", 11.099, 8.098, 13.209], ["Mo", 13.754, 7.529, 13.187], ["Mo", 4.364, 6.938, 13.199], ["Mo", 6.996, 6.368, 13.224], ["Mo", 9.644, 5.794, 13.182], ["Mo", 12.305, 5.216, 13.192], ["Mo", 2.903, 4.618, 13.2], ["Mo", 5.549, 4.055, 13.225], ["Mo", 8.19, 3.483, 13.188], ["Mo", 10.856, 2.894, 13.171], ["Mo", 1.456, 2.31, 13.209], ["Mo", 4.105, 1.735, 13.227], ["Mo", 6.748, 1.169, 13.201], ["Mo", 9.397, 0.581, 13.188], ["Mo", 0.002, -0.002, 13.186], ["Mo", 7.253, 11.585, 13.213], ["Mo", 9.908, 11.003, 13.204], ["Mo", 12.556, 10.416, 13.19], ["Mo", 15.209, 9.845, 13.197], ["Mo", 6.402, 7.812, 10.978], ["Mo", 9.049, 7.236, 10.977], ["Mo", 11.703, 6.659, 10.97], ["Mo", 2.306, 6.079, 10.969], ["Mo", 4.952, 5.495, 10.978], ["Mo", 7.594, 4.922, 10.974], ["Mo", 10.25, 4.343, 10.966], ["Mo", 12.905, 3.763, 10.966], ["Mo", 3.502, 3.182, 10.978], ["Mo", 6.149, 2.605, 10.973], ["Mo", 8.798, 2.027, 10.967], ["Mo", 11.454, 1.448, 10.966], ["Mo", 2.055, 0.867, 10.976], ["Mo", 4.701, 0.293, 10.978], ["Mo", 11.95, 11.863, 10.967], ["Mo", 14.603, 11.286, 10.967], ["Mo", 5.206, 10.706, 10.974], ["Mo", 7.853, 10.131, 10.978], ["Mo", 10.502, 9.547, 10.976], ["Mo", 13.153, 8.972, 10.974], ["Mo", 3.756, 8.392, 10.972], ["Ca", 7.486, 11.743, 18.18], ["Ca", 5.002, 3.129, 18.4], ["Ca", 7.004, 6.505, 18.33], ["Al", 1.664, 2.435, 17.677], ["Al", 2.901, 4.816, 17.492], ["Al", 4.322, 7.012, 17.477], ["Al", 12.038, 0.117, 17.623], ["Al", 12.338, 5.166, 17.679], ["Al", 13.787, 7.494, 17.54], ["Al", 9.393, 0.7, 17.643], ["Al", 9.66, 5.56, 17.505], ["Al", 12.651, 10.44, 17.584], ["Al", 8.06, 3.403, 17.604], ["Al", 8.437, 8.798, 17.398], ["Al", 6.745, 1.035, 17.495], ["Ca", 12.908, 6.942, 20.556], ["Ca", 14.247, 11.114, 20.372], ["Ca", 11.151, 3.018, 20.431], ["Al", 10.929, 10.206, 20.193], ["Al", 7.815, 1.771, 19.944], ["Al", 9.348, 6.032, 20.238], ["Al", 8.67, 8.693, 20.107], ["Al", 5.426, 0.504, 19.961], ["Al", 7.171, 4.364, 20.265], ["Al", 6.247, 9.572, 20.151], ["Al", 3.0, 1.614, 20.301], ["Al", 4.563, 5.69, 20.017], ["Al", 0.822, 0.011, 20.271], ["Al", 2.371, 4.127, 20.071], ["Al", 3.865, 8.354, 19.857], ["Ca", 5.114, 3.015, 22.398], ["Ca", 6.694, 7.083, 22.343], ["Ca", 8.17, 11.12, 22.355], ["Al", 3.315, 6.035, 22.339], ["Al", 4.836, 10.126, 22.323], ["Al", 1.638, 1.959, 22.464], ["Al", 13.147, 4.539, 22.389], ["Al", 14.726, 8.629, 22.331], ["Al", 11.492, 0.508, 22.435], ["Al", 10.766, 5.524, 22.405], ["Al", 12.299, 9.56, 22.394], ["Al", 9.092, 1.44, 22.314], ["Al", 10.08, 8.103, 22.302], ["Al", 11.481, 12.109, 22.213], ["Al", 8.586, 4.037, 22.419], ["Al", 5.793, 9.343, 17.528], ["Ca", 11.02, 7.989, 18.191], ["Al", 10.89, 2.919, 17.443], ["Al", 15.223, 9.842, 17.582], ["Al", 10.104, 10.914, 17.515]]}, "run_times": ["r²SCAN relaxation of a bulk crystal, in our DFT code (1 atoms): 4 s on 8 vCPUs (AMD EPYC).", "r²SCAN relaxation of a bulk crystal, in our DFT code (5 atoms): 29 s on 16 vCPUs (AMD EPYC).", "r²SCAN relaxation of the bulk crystals on their common plane lattice, in our DFT code (5 atoms): 415 s on 16 vCPUs (Intel Xeon).", "search for the stack's forms with the learned potentials PET-MAD-XS and PET-MAD, 2 runs (185 atoms): 1,337 to 1,510 s each on 16 vCPUs (AMD EPYC).", "r²SCAN relaxation of the stack, in our DFT code, 6 runs (180 to 185 atoms): 208 to 447 s each on 32 vCPUs (AMD EPYC, Intel Xeon).", "r²SCAN single point of a strained bulk crystal, in our DFT code (5 atoms): 439 s on 16 vCPUs (Intel Xeon).", "r²SCAN single point, in our DFT code, 2 runs (185 atoms): 1,334 to 1,663 s each on 32 vCPUs (AMD EPYC, Intel Xeon).", "r²SCAN relaxation of one of the parted halves, in our DFT code, 2 runs (75 to 105 atoms): 75 to 512 s each on 16 vCPUs (Intel Xeon).", "r²SCAN single point, in our DFT code, in which at least one calculation stopped for want of memory: 530 s on 16 vCPUs (AMD EPYC).", "r²SCAN single point, in our DFT code (105 atoms): 57 s on one H100.", "PBEsol relaxation of a bulk crystal, in our DFT code (1 atoms): 6 s on 8 vCPUs (AMD EPYC).", "PBEsol relaxation of a bulk crystal, in our DFT code (5 atoms): 29 s on 16 vCPUs (AMD EPYC).", "PBEsol single point, in our DFT code, in which at least one calculation stopped for want of memory: 437 s on 16 vCPUs (Intel Xeon).", "PBEsol single point, in our DFT code, 2 runs (105 to 185 atoms): 31 to 42 s each on one H100.", "RPBE relaxation of a bulk crystal, in our DFT code (1 atoms): 6 s on 8 vCPUs (AMD EPYC).", "RPBE relaxation of a bulk crystal, in our DFT code (5 atoms): 164 s on 16 vCPUs (Intel Xeon).", "RPBE single point, in our DFT code, 2 runs (75 to 105 atoms): 163 to 5,007 s each on 16 vCPUs (AMD EPYC, Intel Xeon).", "r²SCAN single point, in our DFT code (75 atoms): 443 s on 16 vCPUs (Intel Xeon).", "PBEsol single point, in our DFT code (75 atoms): 258 s on 16 vCPUs (Intel Xeon).", "RPBE single point, in our DFT code (185 atoms): 44 s on one H100.", "PBEsol single point of a strained bulk crystal, in our DFT code (5 atoms): 418 s on 16 vCPUs (AMD EPYC).", "RPBE single point of a strained bulk crystal, in our DFT code, in which at least one calculation stopped for want of memory, 2 runs: 344 to 482 s each on 16 vCPUs (AMD EPYC 9755, Intel Xeon).", "RPBE single point of a strained bulk crystal, in our DFT code (5 atoms): 24 s on one H100.", "r²SCAN transmission in our DFT code, 2 runs (365 atoms): 236 to 240 s each on one H100.", "PBEsol transmission in our DFT code (365 atoms): 174 s on one H100.", "LAK transmission in our DFT code (365 atoms): 542 s on one H100."]}